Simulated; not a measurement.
{"formula": "Y3Ga5O12", "space_group": "Ia-3d", "property": "shifts of the vibrations at Γ with pressure", "method": {"name": "harmonic modes at Γ, from force constants by perturbation theory in r²SCAN, in cells with 2% less and more volume, with the shape and atoms relaxed", "program": "The DFT code, with our own scripts for the modes and their slopes", "known_error": "In our tests on 14 insulators without moments, half of 62 measured slopes, all under 10 cm⁻¹ per GPa, were met within 0.4, and nine in ten within 1.1."}, "notes": ["A Grüneisen parameter is −d ln ν/d ln V, and a slope is that times the frequency over the bulk modulus, both at zero pressure and 0 K.", "In our tests, two codes' Grüneisen parameters differed by up to 0.15 for lines above 170 cm⁻¹, and mostly by up to 0.4 for those from 90 to 150, and none under 90 was compared. For a line near 90 cm⁻¹ that pressure softens fast, they were −5.9 and −4.4.", "Polar modes are taken at their transverse frequencies.", "The remaining notes are on the crystal's structure and ground state.", "The gap in r²SCAN is typically 20 to 30% too narrow, by our tests."], "values": {"highest_mode_slope_cm-1_per_GPa": 4.8, "highest_mode_gruneisen_parameter": 1.13, "least_gruneisen_parameter_of_modes_from_50_cm-1": 0.7, "modes": [{"frequency_cm-1": 105, "symmetry": "T1u", "allowed_in": "infrared", "gruneisen_parameter": 1.9, "slope_cm-1_per_GPa": 1.1, "kinetic_energy_and_motion": "Y 64%, Ga 24%"}, {"frequency_cm-1": 111, "symmetry": "T1u", "allowed_in": "infrared", "gruneisen_parameter": 1.1, "slope_cm-1_per_GPa": 0.7, "kinetic_energy_and_motion": "Ga 75%, O 19%"}, {"frequency_cm-1": 112, "symmetry": "T2u", "allowed_in": "neither Raman nor infrared", "gruneisen_parameter": 0.7, "slope_cm-1_per_GPa": 0.5, "kinetic_energy_and_motion": "Y 46%, Ga 45%"}, {"frequency_cm-1": 127, "symmetry": "T2g", "allowed_in": "Raman", "gruneisen_parameter": 2.4, "slope_cm-1_per_GPa": 1.7, "kinetic_energy_and_motion": "Y 65%, Ga 26%"}, {"frequency_cm-1": 131, "symmetry": "T1g", "allowed_in": "neither Raman nor infrared", "gruneisen_parameter": 1.5, "slope_cm-1_per_GPa": 1.1, "kinetic_energy_and_motion": "Y 70%, Ga 24%"}, {"frequency_cm-1": 132, "symmetry": "T1g", "allowed_in": "neither Raman nor infrared", "gruneisen_parameter": 1.8, "slope_cm-1_per_GPa": 1.3, "kinetic_energy_and_motion": "Y 84%"}, {"frequency_cm-1": 133, "symmetry": "Eg", "allowed_in": "Raman", "gruneisen_parameter": 0.8, "slope_cm-1_per_GPa": 0.6, "kinetic_energy_and_motion": "Y 51%, Ga 35%"}, {"frequency_cm-1": 137, "symmetry": "A2u", "allowed_in": "neither Raman nor infrared", "gruneisen_parameter": 1.1, "slope_cm-1_per_GPa": 0.8, "kinetic_energy_and_motion": "Y 40%, Ga 33%, O 27%"}, {"frequency_cm-1": 139, "symmetry": "T2u", "allowed_in": "neither Raman nor infrared", "gruneisen_parameter": 1.4, "slope_cm-1_per_GPa": 1.1, "kinetic_energy_and_motion": "Ga 57%, Y 35%"}, {"frequency_cm-1": 145, "symmetry": "T1u", "allowed_in": "infrared", "gruneisen_parameter": 1.4, "slope_cm-1_per_GPa": 1.1, "kinetic_energy_and_motion": "Y 73%, Ga 22%"}, {"frequency_cm-1": 147, "symmetry": "A2g", "allowed_in": "neither Raman nor infrared", "gruneisen_parameter": 0.7, "slope_cm-1_per_GPa": 0.6, "kinetic_energy_and_motion": "Y 61%, Ga 25%"}, {"frequency_cm-1": 151, "symmetry": "Eu", "allowed_in": "neither Raman nor infrared", "gruneisen_parameter": 0.9, "slope_cm-1_per_GPa": 0.8, "kinetic_energy_and_motion": "Ga 76%, O 16%"}, {"frequency_cm-1": 156, "symmetry": "T2u", "allowed_in": "neither Raman nor infrared", "gruneisen_parameter": 1.0, "slope_cm-1_per_GPa": 0.8, "kinetic_energy_and_motion": "Ga 74%, Y 15%"}, {"frequency_cm-1": 157, "symmetry": "T1u", "allowed_in": "infrared", "gruneisen_parameter": 1.4, "slope_cm-1_per_GPa": 1.3, "kinetic_energy_and_motion": "Ga 55%, Y 33%"}, {"frequency_cm-1": 158, "symmetry": "T1g", "allowed_in": "neither Raman nor infrared", "gruneisen_parameter": 1.3, "slope_cm-1_per_GPa": 1.2, "kinetic_energy_and_motion": "Ga 66%, Y 21%"}, {"frequency_cm-1": 171, "symmetry": "T2u", "allowed_in": "neither Raman nor infrared", "gruneisen_parameter": 0.81, "slope_cm-1_per_GPa": 0.8, "kinetic_energy_and_motion": "Ga 53%, Y 42%"}, {"frequency_cm-1": 172, "symmetry": "T2g", "allowed_in": "Raman", "gruneisen_parameter": 2.25, "slope_cm-1_per_GPa": 2.2, "kinetic_energy_and_motion": "Ga 54%, Y 27%, O 19%"}, {"frequency_cm-1": 177, "symmetry": "T2g", "allowed_in": "Raman", "gruneisen_parameter": 1.18, "slope_cm-1_per_GPa": 1.2, "kinetic_energy_and_motion": "Ga 73%, O 21%"}, {"frequency_cm-1": 184, "symmetry": "Eu", "allowed_in": "neither Raman nor infrared", "gruneisen_parameter": 1.33, "slope_cm-1_per_GPa": 1.4, "kinetic_energy_and_motion": "Ga 61%, Y 35%"}, {"frequency_cm-1": 194, "symmetry": "T1g", "allowed_in": "neither Raman nor infrared", "gruneisen_parameter": 1.68, "slope_cm-1_per_GPa": 1.9, "kinetic_energy_and_motion": "Ga 60%, Y 23%, O 17%"}, {"frequency_cm-1": 200, "symmetry": "T1u", "allowed_in": "infrared", "gruneisen_parameter": 0.83, "slope_cm-1_per_GPa": 0.9, "kinetic_energy_and_motion": "Ga 82%"}, {"frequency_cm-1": 203, "symmetry": "T2g", "allowed_in": "Raman", "gruneisen_parameter": 2.04, "slope_cm-1_per_GPa": 2.4, "kinetic_energy_and_motion": "Y 81%"}, {"frequency_cm-1": 216, "symmetry": "A1u", "allowed_in": "neither Raman nor infrared", "gruneisen_parameter": 1.08, "slope_cm-1_per_GPa": 1.3, "kinetic_energy_and_motion": "Ga 88%"}, {"frequency_cm-1": 227, "symmetry": "T1g", "allowed_in": "neither Raman nor infrared", "gruneisen_parameter": 1.29, "slope_cm-1_per_GPa": 1.7, "kinetic_energy_and_motion": "Y 82%"}, {"frequency_cm-1": 234, "symmetry": "T1u", "allowed_in": "infrared", "gruneisen_parameter": 1.65, "slope_cm-1_per_GPa": 2.2, "kinetic_energy_and_motion": "Ga 54%, O 23%, Y 23%"}, {"frequency_cm-1": 234, "symmetry": "T2u", "allowed_in": "neither Raman nor infrared", "gruneisen_parameter": 1.83, "slope_cm-1_per_GPa": 2.4, "kinetic_energy_and_motion": "Ga 66%, O 19%, Y 15%"}, {"frequency_cm-1": 238, "symmetry": "T2u", "allowed_in": "neither Raman nor infrared", "gruneisen_parameter": 2.1, "slope_cm-1_per_GPa": 2.9, "kinetic_energy_and_motion": "Ga 60%, O 30%"}, {"frequency_cm-1": 239, "symmetry": "T2g", "allowed_in": "Raman", "gruneisen_parameter": 1.31, "slope_cm-1_per_GPa": 1.8, "kinetic_energy_and_motion": "Ga 52%, O 41%"}, {"frequency_cm-1": 241, "symmetry": "A2u", "allowed_in": "neither Raman nor infrared", "gruneisen_parameter": 1.02, "slope_cm-1_per_GPa": 1.4, "kinetic_energy_and_motion": "Y 48%, O 40%"}, {"frequency_cm-1": 243, "symmetry": "Eu", "allowed_in": "neither Raman nor infrared", "gruneisen_parameter": 0.91, "slope_cm-1_per_GPa": 1.3, "kinetic_energy_and_motion": "Y 42%, Ga 40%, O 18%"}, {"frequency_cm-1": 256, "symmetry": "T1u", "allowed_in": "infrared", "gruneisen_parameter": 1.63, "slope_cm-1_per_GPa": 2.4, "kinetic_energy_and_motion": "Ga 79%"}, {"frequency_cm-1": 258, "symmetry": "A1u", "allowed_in": "neither Raman nor infrared", "gruneisen_parameter": 0.92, "slope_cm-1_per_GPa": 1.4, "kinetic_energy_and_motion": "Ga 79%, O 21%"}, {"frequency_cm-1": 266, "symmetry": "T2u", "allowed_in": "neither Raman nor infrared", "gruneisen_parameter": 1.52, "slope_cm-1_per_GPa": 2.3, "kinetic_energy_and_motion": "Ga 59%, Y 28%"}, {"frequency_cm-1": 272, "symmetry": "T2g", "allowed_in": "Raman", "gruneisen_parameter": 1.4, "slope_cm-1_per_GPa": 2.2, "kinetic_energy_and_motion": "O 70%, Ga 22%"}, {"frequency_cm-1": 273, "symmetry": "Eu", "allowed_in": "neither Raman nor infrared", "gruneisen_parameter": 0.77, "slope_cm-1_per_GPa": 1.2, "kinetic_energy_and_motion": "Ga 78%"}, {"frequency_cm-1": 283, "symmetry": "T1g", "allowed_in": "neither Raman nor infrared", "gruneisen_parameter": 1.93, "slope_cm-1_per_GPa": 3.1, "kinetic_energy_and_motion": "O 97%"}, {"frequency_cm-1": 283, "symmetry": "Eg", "allowed_in": "Raman", "gruneisen_parameter": 1.25, "slope_cm-1_per_GPa": 2.0, "kinetic_energy_and_motion": "Y 40%, O 32%, Ga 27%"}, {"frequency_cm-1": 290, "symmetry": "A2g", "allowed_in": "neither Raman nor infrared", "gruneisen_parameter": 1.2, "slope_cm-1_per_GPa": 2.0, "kinetic_energy_and_motion": "Ga 45%, Y 37%, O 18%"}, {"frequency_cm-1": 296, "symmetry": "Eg", "allowed_in": "Raman", "gruneisen_parameter": 1.87, "slope_cm-1_per_GPa": 3.2, "kinetic_energy_and_motion": "O 92%"}, {"frequency_cm-1": 300, "symmetry": "T1u", "allowed_in": "infrared", "gruneisen_parameter": 1.52, "slope_cm-1_per_GPa": 2.6, "kinetic_energy_and_motion": "O 59%, Ga 27%"}, {"frequency_cm-1": 307, "symmetry": "T1g", "allowed_in": "neither Raman nor infrared", "gruneisen_parameter": 1.16, "slope_cm-1_per_GPa": 2.0, "kinetic_energy_and_motion": "O 89%"}, {"frequency_cm-1": 313, "symmetry": "A2g", "allowed_in": "neither Raman nor infrared", "gruneisen_parameter": 1.07, "slope_cm-1_per_GPa": 1.9, "kinetic_energy_and_motion": "O 86%"}, {"frequency_cm-1": 319, "symmetry": "T1u", "allowed_in": "infrared", "gruneisen_parameter": 1.08, "slope_cm-1_per_GPa": 2.0, "kinetic_energy_and_motion": "O 85%"}, {"frequency_cm-1": 323, "symmetry": "A2u", "allowed_in": "neither Raman nor infrared", "gruneisen_parameter": 2.2, "slope_cm-1_per_GPa": 4.0, "kinetic_energy_and_motion": "O 50%, Ga 41%; stretches Ga–O"}, {"frequency_cm-1": 324, "symmetry": "T1u", "allowed_in": "infrared", "gruneisen_parameter": 1.14, "slope_cm-1_per_GPa": 2.1, "kinetic_energy_and_motion": "O 50%, Ga 27%, Y 22%"}, {"frequency_cm-1": 326, "symmetry": "T2u", "allowed_in": "neither Raman nor infrared", "gruneisen_parameter": 1.86, "slope_cm-1_per_GPa": 3.5, "kinetic_energy_and_motion": "O 88%"}, {"frequency_cm-1": 333, "symmetry": "Eu", "allowed_in": "neither Raman nor infrared", "gruneisen_parameter": 1.61, "slope_cm-1_per_GPa": 3.1, "kinetic_energy_and_motion": "O 92%"}, {"frequency_cm-1": 335, "symmetry": "T2u", "allowed_in": "neither Raman nor infrared", "gruneisen_parameter": 1.23, "slope_cm-1_per_GPa": 2.3, "kinetic_energy_and_motion": "O 78%, Ga 21%"}, {"frequency_cm-1": 335, "symmetry": "T1g", "allowed_in": "neither Raman nor infrared", "gruneisen_parameter": 1.28, "slope_cm-1_per_GPa": 2.4, "kinetic_energy_and_motion": "O 93%"}, {"frequency_cm-1": 346, "symmetry": "T2g", "allowed_in": "Raman", "gruneisen_parameter": 1.03, "slope_cm-1_per_GPa": 2.0, "kinetic_energy_and_motion": "O 83%, Ga 16%"}, {"frequency_cm-1": 351, "symmetry": "A1g", "allowed_in": "Raman", "gruneisen_parameter": 2.01, "slope_cm-1_per_GPa": 4.0, "kinetic_energy_and_motion": "O 100%"}, {"frequency_cm-1": 351, "symmetry": "A2u", "allowed_in": "neither Raman nor infrared", "gruneisen_parameter": 0.88, "slope_cm-1_per_GPa": 1.8, "kinetic_energy_and_motion": "O 84%"}, {"frequency_cm-1": 354, "symmetry": "Eg", "allowed_in": "Raman", "gruneisen_parameter": 1.4, "slope_cm-1_per_GPa": 2.8, "kinetic_energy_and_motion": "O 93%"}, {"frequency_cm-1": 367, "symmetry": "T1u", "allowed_in": "infrared", "gruneisen_parameter": 1.73, "slope_cm-1_per_GPa": 3.6, "kinetic_energy_and_motion": "O 74%, Ga 23%; stretches Ga–O"}, {"frequency_cm-1": 370, "symmetry": "T1g", "allowed_in": "neither Raman nor infrared", "gruneisen_parameter": 1.63, "slope_cm-1_per_GPa": 3.4, "kinetic_energy_and_motion": "O 95%"}, {"frequency_cm-1": 372, "symmetry": "T1u", "allowed_in": "infrared", "gruneisen_parameter": 1.2, "slope_cm-1_per_GPa": 2.5, "kinetic_energy_and_motion": "O 71%, Ga 29%"}, {"frequency_cm-1": 382, "symmetry": "T2u", "allowed_in": "neither Raman nor infrared", "gruneisen_parameter": 1.49, "slope_cm-1_per_GPa": 3.2, "kinetic_energy_and_motion": "O 87%"}, {"frequency_cm-1": 389, "symmetry": "A1u", "allowed_in": "neither Raman nor infrared", "gruneisen_parameter": 1.76, "slope_cm-1_per_GPa": 3.9, "kinetic_energy_and_motion": "O 96%"}, {"frequency_cm-1": 390, "symmetry": "T2g", "allowed_in": "Raman", "gruneisen_parameter": 1.29, "slope_cm-1_per_GPa": 2.9, "kinetic_energy_and_motion": "O 95%"}, {"frequency_cm-1": 395, "symmetry": "Eu", "allowed_in": "neither Raman nor infrared", "gruneisen_parameter": 1.57, "slope_cm-1_per_GPa": 3.5, "kinetic_energy_and_motion": "O 92%"}, {"frequency_cm-1": 409, "symmetry": "T2g", "allowed_in": "Raman", "gruneisen_parameter": 1.25, "slope_cm-1_per_GPa": 2.9, "kinetic_energy_and_motion": "O 94%"}, {"frequency_cm-1": 409, "symmetry": "T1g", "allowed_in": "neither Raman nor infrared", "gruneisen_parameter": 1.05, "slope_cm-1_per_GPa": 2.4, "kinetic_energy_and_motion": "O 98%"}, {"frequency_cm-1": 417, "symmetry": "T1u", "allowed_in": "infrared", "gruneisen_parameter": 1.1, "slope_cm-1_per_GPa": 2.6, "kinetic_energy_and_motion": "O 90%"}, {"frequency_cm-1": 425, "symmetry": "Eg", "allowed_in": "Raman", "gruneisen_parameter": 0.81, "slope_cm-1_per_GPa": 1.9, "kinetic_energy_and_motion": "O 84%, Ga 16%"}, {"frequency_cm-1": 444, "symmetry": "A2g", "allowed_in": "neither Raman nor infrared", "gruneisen_parameter": 1.2, "slope_cm-1_per_GPa": 3.0, "kinetic_energy_and_motion": "O 93%"}, {"frequency_cm-1": 464, "symmetry": "T2u", "allowed_in": "neither Raman nor infrared", "gruneisen_parameter": 0.83, "slope_cm-1_per_GPa": 2.2, "kinetic_energy_and_motion": "O 97%"}, {"frequency_cm-1": 470, "symmetry": "Eu", "allowed_in": "neither Raman nor infrared", "gruneisen_parameter": 1.08, "slope_cm-1_per_GPa": 2.9, "kinetic_energy_and_motion": "O 94%"}, {"frequency_cm-1": 475, "symmetry": "T1u", "allowed_in": "infrared", "gruneisen_parameter": 1.07, "slope_cm-1_per_GPa": 2.9, "kinetic_energy_and_motion": "O 88%"}, {"frequency_cm-1": 483, "symmetry": "T2u", "allowed_in": "neither Raman nor infrared", "gruneisen_parameter": 1.18, "slope_cm-1_per_GPa": 3.2, "kinetic_energy_and_motion": "O 90%; stretches Ga–O"}, {"frequency_cm-1": 484, "symmetry": "Eg", "allowed_in": "Raman", "gruneisen_parameter": 0.95, "slope_cm-1_per_GPa": 2.6, "kinetic_energy_and_motion": "O 99%"}, {"frequency_cm-1": 489, "symmetry": "T1g", "allowed_in": "neither Raman nor infrared", "gruneisen_parameter": 1.02, "slope_cm-1_per_GPa": 2.9, "kinetic_energy_and_motion": "O 93%"}, {"frequency_cm-1": 496, "symmetry": "T2g", "allowed_in": "Raman", "gruneisen_parameter": 1.04, "slope_cm-1_per_GPa": 2.9, "kinetic_energy_and_motion": "O 96%"}, {"frequency_cm-1": 508, "symmetry": "T2u", "allowed_in": "neither Raman nor infrared", "gruneisen_parameter": 1.09, "slope_cm-1_per_GPa": 3.1, "kinetic_energy_and_motion": "O 91%"}, {"frequency_cm-1": 513, "symmetry": "Eu", "allowed_in": "neither Raman nor infrared", "gruneisen_parameter": 0.85, "slope_cm-1_per_GPa": 2.5, "kinetic_energy_and_motion": "O 86%"}, {"frequency_cm-1": 513, "symmetry": "T2g", "allowed_in": "Raman", "gruneisen_parameter": 1.08, "slope_cm-1_per_GPa": 3.2, "kinetic_energy_and_motion": "O 90%; stretches Ga–O"}, {"frequency_cm-1": 527, "symmetry": "A1g", "allowed_in": "Raman", "gruneisen_parameter": 0.94, "slope_cm-1_per_GPa": 2.8, "kinetic_energy_and_motion": "O 100%"}, {"frequency_cm-1": 553, "symmetry": "A1u", "allowed_in": "neither Raman nor infrared", "gruneisen_parameter": 0.98, "slope_cm-1_per_GPa": 3.1, "kinetic_energy_and_motion": "O 84%, Ga 16%; stretches Ga–O"}, {"frequency_cm-1": 574, "symmetry": "T1g", "allowed_in": "neither Raman nor infrared", "gruneisen_parameter": 1.7, "slope_cm-1_per_GPa": 5.5, "kinetic_energy_and_motion": "O 88%; stretches Ga–O"}, {"frequency_cm-1": 587, "symmetry": "T1u", "allowed_in": "infrared", "gruneisen_parameter": 1.66, "slope_cm-1_per_GPa": 5.5, "kinetic_energy_and_motion": "O 89%; stretches Ga–O"}, {"frequency_cm-1": 594, "symmetry": "T2g", "allowed_in": "Raman", "gruneisen_parameter": 1.56, "slope_cm-1_per_GPa": 5.3, "kinetic_energy_and_motion": "O 90%; stretches Ga–O"}, {"frequency_cm-1": 598, "symmetry": "T2u", "allowed_in": "neither Raman nor infrared", "gruneisen_parameter": 1.58, "slope_cm-1_per_GPa": 5.4, "kinetic_energy_and_motion": "O 89%; stretches Ga–O"}, {"frequency_cm-1": 609, "symmetry": "T2g", "allowed_in": "Raman", "gruneisen_parameter": 1.51, "slope_cm-1_per_GPa": 5.2, "kinetic_energy_and_motion": "O 88%; stretches Ga–O"}, {"frequency_cm-1": 622, "symmetry": "T1u", "allowed_in": "infrared", "gruneisen_parameter": 1.5, "slope_cm-1_per_GPa": 5.3, "kinetic_energy_and_motion": "O 89%; stretches Ga–O"}, {"frequency_cm-1": 637, "symmetry": "Eg", "allowed_in": "Raman", "gruneisen_parameter": 1.44, "slope_cm-1_per_GPa": 5.2, "kinetic_energy_and_motion": "O 85%; stretches Ga–O"}, {"frequency_cm-1": 640, "symmetry": "Eu", "allowed_in": "neither Raman nor infrared", "gruneisen_parameter": 1.41, "slope_cm-1_per_GPa": 5.2, "kinetic_energy_and_motion": "O 87%; stretches Ga–O"}, {"frequency_cm-1": 657, "symmetry": "T2u", "allowed_in": "neither Raman nor infrared", "gruneisen_parameter": 1.34, "slope_cm-1_per_GPa": 5.0, "kinetic_energy_and_motion": "O 90%; stretches Ga–O"}, {"frequency_cm-1": 670, "symmetry": "T1g", "allowed_in": "neither Raman nor infrared", "gruneisen_parameter": 1.24, "slope_cm-1_per_GPa": 4.7, "kinetic_energy_and_motion": "O 92%; stretches Ga–O"}, {"frequency_cm-1": 684, "symmetry": "Eg", "allowed_in": "Raman", "gruneisen_parameter": 1.2, "slope_cm-1_per_GPa": 4.7, "kinetic_energy_and_motion": "O 100%; stretches Ga–O"}, {"frequency_cm-1": 687, "symmetry": "T1u", "allowed_in": "infrared", "gruneisen_parameter": 1.3, "slope_cm-1_per_GPa": 5.1, "kinetic_energy_and_motion": "O 90%; stretches Ga–O"}, {"frequency_cm-1": 706, "symmetry": "Eu", "allowed_in": "neither Raman nor infrared", "gruneisen_parameter": 1.16, "slope_cm-1_per_GPa": 4.6, "kinetic_energy_and_motion": "O 96%; stretches Ga–O"}, {"frequency_cm-1": 723, "symmetry": "T1g", "allowed_in": "neither Raman nor infrared", "gruneisen_parameter": 1.17, "slope_cm-1_per_GPa": 4.8, "kinetic_energy_and_motion": "O 98%; stretches Ga–O"}, {"frequency_cm-1": 724, "symmetry": "T2u", "allowed_in": "neither Raman nor infrared", "gruneisen_parameter": 1.19, "slope_cm-1_per_GPa": 4.9, "kinetic_energy_and_motion": "O 97%; stretches Ga–O"}, {"frequency_cm-1": 726, "symmetry": "A2u", "allowed_in": "neither Raman nor infrared", "gruneisen_parameter": 1.19, "slope_cm-1_per_GPa": 4.9, "kinetic_energy_and_motion": "O 99%; stretches Ga–O"}, {"frequency_cm-1": 737, "symmetry": "A1u", "allowed_in": "neither Raman nor infrared", "gruneisen_parameter": 1.18, "slope_cm-1_per_GPa": 5.0, "kinetic_energy_and_motion": "O 87%; stretches Ga–O"}, {"frequency_cm-1": 743, "symmetry": "A2g", "allowed_in": "neither Raman nor infrared", "gruneisen_parameter": 1.16, "slope_cm-1_per_GPa": 4.9, "kinetic_energy_and_motion": "O 89%; stretches Ga–O"}, {"frequency_cm-1": 747, "symmetry": "A1g", "allowed_in": "Raman", "gruneisen_parameter": 1.13, "slope_cm-1_per_GPa": 4.8, "kinetic_energy_and_motion": "O 100%; stretches Ga–O"}, {"frequency_cm-1": 750, "symmetry": "T2g", "allowed_in": "Raman", "gruneisen_parameter": 1.13, "slope_cm-1_per_GPa": 4.8, "kinetic_energy_and_motion": "O 89%; stretches Ga–O"}], "bulk_modulus_GPa": 176}, "measured": ["Measured: bulk modulus 175 GPa (garnet, single crystal, from measured elastic constants, Brillouin scattering)."], "structure": {"cell": {"a": 12.282}, "sites": [["Y", "24c", 0.125, 0, 0.25], ["Ga", "16a", 0, 0, 0], ["Ga", "24d", 0.375, 0, 0.25], ["O", "96h", 0.0276, 0.0552, 0.6499]], "relaxed_in": "r²SCAN", "starting_structure": "a measured one from the Crystallography Open Database"}, "ground_state": {"method": "r²SCAN", "program": "dft", "energy_above_hull_meV_per_atom": 0, "magnetic_order": "none"}, "notes_on_the_results": {"notes": ["A separate calculation of its harmonic spectrum, by frozen waves, found no imaginary mode at its own wavevectors."]}, "run_times": {"this_property": ["r²SCAN relaxation in a fixed cell, 3 runs (80 atoms, 4×4×4 k-mesh): from 26 s (1 step) to 60 s (4 steps) on 16 vCPUs (AMD EPYC), summing to 2.3 min.", "r²SCAN DFPT Γ-point phonons with their ground state, 3 runs (80 atoms, 3×3×3 k-mesh): 3.8 to 6.5 min each on 16 vCPUs (AMD EPYC), summing to 16 min.", "Together these used 4.8 vCPU-hours."]}}